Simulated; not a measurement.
{"formula": "TlSbS2", "space_group": "P-1", "property": "the electronic permittivity and Born charges in a chosen functional, on the same structure", "method": {"name": "the electrons' response, starting from the crystal as relaxed in r²SCAN+rVV10", "program": "our DFT code", "settings": {"functional": "hse06"}, "run_in": "HSE06", "by_quantity": ["birefringence: HSE06, on the structure from r²SCAN+rVV10, of the electrons alone, at long wavelengths; in size", "electronic permittivity: HSE06, on the structure from r²SCAN+rVV10", "refractive index: HSE06, on the structure from r²SCAN+rVV10, of the electrons alone, at long wavelengths"], "in_general": "Perturbation theory in the chosen functional, with no U, gives the electrons' response to a uniform field, with local fields and exchange and correlation. The structure and magnetic order stay the ground state's, so a difference between functionals is the electrons' alone. Against about 20 crystals' measurements, the mean permittivity in PBEsol was typically 10% high, in r²SCAN 4% high and in HSE06 2% off, more at narrow gaps. Our DFT code, or in a repeat VASP, gives the permittivity and the Born charges, and our own scripts impose the crystal's symmetry and the charges' sum rule, and take square roots for the indices."}, "caution": "Some of these results are doubtful; see the notes after them.", "values": {"electronic_permittivity_in_HSE06": 8.74, "refractive_index_in_HSE06": 2.957, "birefringence_in_HSE06": 0.561}, "structure": {"cell": {"a": 6.15, "b": 6.319, "c": 11.766, "alpha": 101.36, "beta": 97.53, "gamma": 103.95}, "sites": [["Tl", "2i", 0.0602, 0.3082, 0.1609], ["Tl", "2i", 0.3994, 0.7167, 0.5844], ["Sb", "2i", 0.0943, 0.2168, 0.6552], ["Sb", "2i", 0.4692, 0.7853, 0.0939], ["S", "2i", 0.0877, 0.1822, 0.4057], ["S", "2i", 0.1261, 0.2131, 0.8805], ["S", "2i", 0.4866, 0.8128, 0.8612], ["S", "2i", 0.5, 0.7797, 0.3255]], "relaxed_in": "r²SCAN+rVV10", "starting_structure": "a measured one from the Crystallography Open Database"}, "notes_on_the_results": {"notes": ["Our DFT code calculated the response to a field by perturbation theory in HSE06, on the structure from r²SCAN+rVV10. The field's k-mesh was a little too coarse. So the response is corrected by two thirds of the change that r²SCAN shows from that mesh to a converged one, since HSE06's electronic permittivity changed by about that share in our tests. Uncorrected, its mean is 8.54.", "Electronic permittivity ε∞, with the ions held: principal values of 7.45, 7.95 and 10.83, with a mean of 8.74. Well below the gap and above the vibrations, the mean gives a refractive index of 2.957, and the birefringence is 0.561.", "Born charges in e, as means over directions, with their range over an element's sites: Tl +2.24 to +2.25, Sb +3.38 to +3.58, S −3.01 to −2.74."], "on_the_method": {"caveats": ["Our DFT code calculated the response to a field by perturbation theory in HSE06, on the structure from r²SCAN+rVV10. The field's k-mesh was a little too coarse. So the response is corrected by two thirds of the change that r²SCAN shows from that mesh to a converged one, since HSE06's electronic permittivity changed by about that share in our tests."]}}, "run_times": {"this_calculation": ["Our DFT code, HSE06 single point (16 atoms, 18 k-points): 84 s on 16 vCPUs (AMD EPYC).", "Our DFT code, HSE06 DFPT permittivity and Born charges with their ground state, 2 runs (16 atoms): 10 min (18 k-points) and 40 min (50 k-points) on 32 vCPUs (Intel Xeon).", "Our DFT code, r²SCAN DFPT permittivity and Born charges with their ground state, 3 runs (16 atoms): from 2.0 min (50 k-points) to 5.2 min (40 k-points, 256-point k-mesh for the field's response in a reduced basis) on 16 vCPUs (AMD EPYC), summing to 9.4 min.", "Together these used 29 vCPU-hours."]}}